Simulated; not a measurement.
{"formula": "Rb2RhTe3O12", "space_group": "R-3m", "property": "refractive index and optical absorption", "method": {"name": "r²SCAN by independent particles, moved to HSE06's gap, without excitons, local fields, phonons or spin–orbit coupling", "program": "dft", "known_error": "We have no test on magnets, and in our tests on 54 other crystals with direct gaps over 1.2 eV, it missed the refractive index measured below the gap by 3% on average."}, "notes": ["Spin–orbit coupling, which is left out, may change the gap and this spectrum.", "The onsets share the error of HSE06's gap. In our one test on a magnet of a 4d or 5d metal HSE06's gap was about 2 eV wider than the measured one, and in 44 magnetic insulators of 3d metals it missed by 0.7 eV on average.", "The remaining notes are on the crystal's structure and ground state.", "The magnetic orders were compared without spin–orbit coupling, which is strong on Rh, and can change which is lowest.", "r²SCAN can choose the wrong magnetic order, or give one to a crystal that really has none."], "caution": "Some of these results are doubtful; see the notes after them.", "values": {"refractive_index_at_long_wavelengths": 2.1, "electronic_permittivity": 4.43, "refractive_index_at_589_nm": 1.74, "refractive_index_at_589_nm_by_polarisation": {"across c": 1.88, "along c": 1.54}, "birefringence_at_long_wavelengths": 0.205, "birefringence_at_589_nm": 1.179, "abbe_number": null, "onset_of_direct_absorption_at_1_per_μm_eV": 1.83, "onset_above_band_gap_eV": 0.17, "onset_of_direct_absorption_at_10_per_μm_eV": 1.86, "direct_absorption_at_589_nm_per_μm": 7.5, "efficiency_of_an_ideal_solar_cell_0.5_μm_thick_by_direct_absorption_percent": 20.2}, "structure": {"cell": {"a": 7.223, "c": 17.16}, "sites": [["Rb", "6c", 0, 0, 0.3734], ["Rh", "3a", 0, 0, 0], ["Te", "9d", 0.5, 0, 0.5], ["O", "18h", 0.1309, 0.8691, 0.1902], ["O", "18h", 0.1354, 0.8646, 0.9409]], "relaxed_in": "r²SCAN", "starting_structure": "a guess, made by putting other elements into another crystal's structure, and relaxing or resizing it with learned potentials"}, "ground_state": {"method": "r²SCAN", "program": "dft", "energy_above_hull_meV_per_atom": 0, "magnetic_order": "antiferromagnetic"}, "notes_on_the_results": {"notes": ["Every transition is moved up by 1.45 eV, which makes the least direct gap 1.83 eV, as in HSE06. The band gap in HSE06 is 1.66 eV, and without phonons nothing is absorbed between the two.", "The transition across r²SCAN's least direct gap is weak: its Kane energy 2|p|²/m is 0.02 eV, as a mean over polarisations (0.00 across c and 0.05 along c). No transition at that point up to 3.0 eV higher has a mean Kane energy of 1 eV. But absorption is strong just above that gap, so the transition across the least direct gap doesn't describe the edge.", "Some polarisation reaches 1 per μm at 1.83 eV, and at 2.15 eV all of them do, a spread of 0.31 eV.", "Up to 9 eV, the mean ε₂, smoothed by 0.1 eV, has 5 peaks, of which the lowest in energy and the most prominent are 2.5 at 1.9 eV, 1.8 at 2.6 eV, 1.9 at 4.1 eV and 4.0 at 6.2 eV.", "Light of 589 nm lies above the direct gap, so the index there is the real part of a complex one, which we haven't tested and which can change fast with the wavelength. The mean index doesn't rise from 656 nm to 486, where it is 2.58 and 2.47, so it has no Abbe number.", "The mean indices, the absorption, its onsets and the efficiency are from n and k averaged over the three principal polarisations, whose permittivities are the eigenvalues of the complex tensor. The electronic permittivity is the mean of those eigenvalues in the static limit, and so needn't be the mean index squared. At 589 nm the three polarisations have indices of 1.21, 1.65 and 2.37, and coefficients 4πk/λ of 16, 5.8 and 0.48 per μm. The calculated state has less symmetry than the space group, so the principal polarisations aren't those that the space group singles out, and this spectrum is that of one domain. A figure across c is from ε averaged over that plane. The onsets that are given for single polarisations are for linear ones, which needn't be these. Where the polarisations differ much, a real film or powder can be far from their mean, depending on its grains' size and orientation.", "Sunlight (AM1.5G) offers 23.6 mA/cm² above the band gap of 1.66 eV, of which a film 500 nm thick on a mirror, with no reflection at its front, absorbs 16.2 by direct transitions. With only the radiative loss of a perfect absorber with that gap, a film's efficiency would be 20.2%. That is as uncertain as the absorption near the edge.", "The shift exceeds the gap that it corrects, so the strength of the absorption near the edge is uncertain. Where that absorption is strong, the index is uncertain too, even at long wavelengths. In a magnet one shift for all transitions is crude, and those within an ion's own shell, which colour many such crystals, are missing. Its magnetic order, with its orbitals, has less symmetry than the given structure, and so adds to any difference between polarisations. Domains, or warmth, would average that part out. If p, d or f levels of Te form a band edge, spin–orbit coupling mixes them, which can brighten a weak or forbidden transition, though not one that parity forbids, and can shrink the spread between polarisations.", "The order of its spins splits polarisations that the given structure makes alike, so the spread of the onsets is unsure, and the birefringence may owe something to that order.", "HSE06 can hold up moments and open a false gap in a compound of a 4d or 5d metal that is really a metal, as many ruthenates and molybdates are.", "The remaining notes are on the crystal's structure and ground state.", "A distortion to a lower symmetry strains the crystal by up to 0.3% and shifts atoms by up to 0.09 Å, which is averaged out in the structure that is given.", "The ground state's band edges weren't searched for again with spin–orbit coupling, so its gap with that may be too wide.", "Without a U, the gap in r²SCAN of a compound with moments on an open d shell can be several times too narrow."]}, "run_times": {"this_property": ["HSE06 single point with band energies (36 atoms, 15 k-points, bands at 7 k-points, spin-polarised): 1.8 min on 16 vCPUs (Intel Xeon).", "r²SCAN single point with independent-particle optics (36 atoms, 75 k-points, 275 bands, k·p interpolation between the k-points, spin-polarised): 62 s on 16 vCPUs (AMD EPYC).", "r²SCAN single point with independent-particle optics (36 atoms, 75 k-points, 1 k-point for the optics, 52 empty bands, spin-polarised): 30 s on 16 vCPUs (AMD EPYC).", "Together these used 54 vCPU-minutes."]}}